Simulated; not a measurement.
{"formula": "Ca4MgAg3", "space_group": "P4/mmm", "property": "optical response and colour of a metal", "method": {"name": "r²SCAN", "program": "dft", "known_error": "In our tests on 21 metals, its reflectance near 633 nm missed the measured one by 4 percentage points in the median, but by 19 to 28 in copper, TiN and AuAl₂, and in an earlier test by 38 in VN."}, "notes": ["The spectrum is that of independent particles, without local fields or spin–orbit coupling. The free electrons' damping isn't calculated, but taken as 0.1 eV. The transitions between bands are smeared by 0.1 eV, and their lifetimes, which would smooth peaks and dips, are left out.", "A reflectance is a flat surface's at normal incidence, and the colour is that of its mirror reflection in daylight. They and ε are means over polarisations. The film is free-standing and has that mean ε, and the sunlight is AM1.5G. The sphere is far smaller than the wavelength, and a value for a range is a mean over photon energy.", "r²SCAN puts the filled d bands of Ag too high, so any transitions from them begin too low, in a true metal by some tenths of an eV.", "The lowest plasmon is taken as the first energy at which ε₁ rises through zero with an ε₂ under 2, or under 5 if that zero is sharp. The strongest peak of energy loss can lie far higher. Over 8 eV ε₁ often grazes zero, so the plasmon can be many eV wide, and another zero could have counted. Its energy hasn't been tested against measurement."], "structure": {"cell": {"a": 5.27, "c": 7.593}, "sites": [["Ca", "4i", 0, 0.5, 0.2608], ["Mg", "1a", 0, 0, 0], ["Ag", "1b", 0, 0, 0.5], ["Ag", "1c", 0.5, 0.5, 0], ["Ag", "1d", 0.5, 0.5, 0.5]], "relaxed_in": "r²SCAN", "starting_structure": "a calculated one from the Alexandria database"}, "values": {"unscreened_plasma_energy_of_free_electrons_eV": 5.74, "least_unscreened_plasma_energy_over_polarisations_eV": 5.61, "polarisation_of_plasmon_and_onset": "none, as they are those of the mean ε", "lowest_plasmon_eV": 9.95, "interband_onset_eV": null, "reflectance_percent": {"450 nm": 47, "550 nm": 60, "633 nm": 63, "650 nm": 64}, "permittivity_at_633_nm": {"ε1": -6.8, "ε2": 7.0}, "interband_ε2": {"0.5 eV": 21, "0.75 eV": 6.2, "1 eV": 3.6, "1.25 eV": 3.5, "1.5 eV": 5.1, "2 eV": 6.4, "3 eV": 4.8, "5 eV": 2.8}, "plasmonic_quality_−ε1/ε2_at_633_nm": 0.98, "colour_CIELAB": {"L*": 81, "a*": 0, "b*": 11, "C*": 11}, "sunlight_absorbed_by_an_opaque_piece_percent": 29, "daylight_through_a_10_nm_film_percent": 52, "width_of_hyperbolic_range_eV": 0.0, "absorption_of_a_small_sphere_in_water_um2_per_um3": {"400 to 700 nm": 45, "700 to 1350 nm": 7.0}, "mean_interband_ε2_from_800_to_2500_nm": 6.0}, "ground_state": {"method": "r²SCAN", "program": "dft", "energy_above_hull_meV_per_atom": 68, "magnetic_order": "none"}, "notes_on_the_results": {"notes": ["The free electrons' plasma energy is 5.74 eV (5.8 across c and 5.6 along c). The mean ε₁ first rises through zero at 5.34 eV, but with an ε₂ of 2.8 that is too damped to count as a plasmon. With such a loss a zero counts only if its width is under a fifth of its energy, and this one's width is more than that energy. The lowest zero that is sharp, or has little loss, is the plasmon at 9.95 eV.", "Up to 8 eV, the mean ε₂ of the transitions between bands has a local peak of 6.9 at 1.8 eV. It is already over 1 at 0.3 eV, the lowest energy that is looked at, so no onset is given. A clear window, in which it stays under 1 just above the plasmon, is looked for only where the plasmon lies under 5 eV.", "At 633 nm, depending on the polarisation, it reflects 65% across c and 59% along c, a contrast of 6 points.", "Between 0.5 and 5 eV, a small sphere of it in water absorbs with its most prominent peak at 3.48 eV, where its cross-section for each volume is 90 μm² per μm³ and ε is −2.2 + 3.4i for the polarisation that absorbs most. The sphere's plasmon needs ε₁ near −3.5 and a small ε₂.", "From 5.14 eV to 5.47 eV, ε₁ is negative for one polarisation and positive for another, and that is the widest of several such stretches. But to count as hyperbolic it has to be larger in size than ε₂ in both, and no such range is 0.05 eV wide. Within that stretch it comes nearest at 5.30 eV, where ε is −0.16 + 2.7i across c and 0.19 + 3.0i along c."]}, "run_times": {"this_property": ["r²SCAN single point with independent-particle optics (8 atoms, 256 k-points, 135 bands, k·p interpolation between the k-points): 92 s on 4 vCPUs (AMD EPYC)."]}}